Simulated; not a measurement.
{"formula": "Ca4ScMg5", "space_group": "P4/mmm", "property": "magnetic ground state among collinear orders", "method": {"name": "r²SCAN", "program": "dft", "known_error": "On metals with no moment on V to Ni or in an f shell in our tests, it told rightly whether a magnet has a net moment or is an antiferromagnet in 4 of 7, gave moments to 7 of 18 that have no magnetic order, and made weak magnets' moments several times too large. Its competing phases and elements may have used any of our builds. Put on one zero, their energies agreed within 0.13 meV per atom in nine of ten, but about one magnetic run in fifty ended in another state."}, "notes": ["The moments are spins alone, and a site's is that within a sphere whose radius is about 0.4 of its atom's shortest bond."], "caution": "Some of these results are doubtful; see the notes after them.", "values": {"magnetic_order": "ferromagnetic", "kind_of_order_is_decided_in_this_method": false, "net_moment_μB_per_formula_unit": 0.25, "magnetisation_T": 0.01, "site_moments_μB": {"Sc": 0.17}, "spin_polarisation_at_fermi_level_percent": -1, "list_of_orders": [{"order": "spins opposed in all of the Sc–Sc pairs at 20.14 Å", "energy_meV_per_magnetic_atom": -0.6}, {"order": "parallel spins", "energy_meV_per_magnetic_atom": 0}, {"order": "no moments", "energy_meV_per_magnetic_atom": 8.1}]}, "structure": {"cell": {"a": 3.83, "c": 20.136}, "sites": [["Ca", "2g", 0, 0, 0.1867], ["Ca", "2g", 0, 0, 0.3958], ["Sc", "1a", 0, 0, 0], ["Mg", "1d", 0.5, 0.5, 0.5], ["Mg", "2h", 0.5, 0.5, 0.0817], ["Mg", "2h", 0.5, 0.5, 0.2918]], "relaxed_in": "r²SCAN", "starting_structure": "a calculated one from the Alexandria database"}, "ground_state": {"method": "r²SCAN", "program": "dft", "energy_above_hull_meV_per_atom": 40}, "notes_on_the_results": {"notes": ["By their coarse meshes of k-points, the list's energies can be several meV off.", "The polarisation is averaged over about 0.1 eV, and is negative since it favours the minority spin.", "The magnetic order is undecided, since the lowest states are too close to rank with confidence. The values are for one of them. DFT often gives a metal weak moments that the real one lacks, so this one's may not be real.", "No state is clearly lower than this one, of those found from eight collinear starts. The list's distances and energies, per Sc, are from rougher runs with fewer k-points, on the structure relaxed from parallel spins. With the full k-points, and relaxed only where that promised a gain, the best other state lies 0.3 meV per Sc lower. That is so slight that parallel spins are shown by convention."]}}